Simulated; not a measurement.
{"formula": "Cu12Sb4S13", "space_group": "I-43m", "property": "the elastic constants, and the bulk, shear and Young's moduli", "method": {"name": "small strains, starting from the crystal as relaxed in PBEsol", "program": "our DFT code", "run_in": "PBEsol", "as_run": ["Our DFT code strained the relaxed crystal, in PBEsol."], "in_general": "The cell is strained slightly along each independent direction, its atoms are relaxed, and the elastic constants are read from the stresses, in the ground state's own method and magnetic order. The moduli are Hill's means for a dense polycrystal at 0 K. They say how a perfect crystal gives at first, and nothing of when it yields or breaks. Our DFT code, VASP or ABINIT gives the forces and stresses, and our own scripts fit the constants to them. Outside our DFT code they also relax the atoms, and they correct VASP's stress for its cutoff."}, "notes": ["Our DFT code strained the relaxed crystal, in PBEsol."], "caution": "Some of these results are doubtful; see the notes after them.", "values": {"bulk_modulus_in_GPa": null, "shear_modulus_in_GPa": null, "Young's_modulus_in_GPa": null}, "structure": {"cell": {"a": 10.178}, "sites": [["Cu", "12d", 0.25, 0.5, 0], ["Cu", "12e", 0.2222, 0, 0], ["Sb", "8c", 0.2245, 0.2245, 0.2245], ["S", "2a", 0, 0, 0], ["S", "24g", 0.1163, 0.1163, 0.6343]], "relaxed_in": "PBEsol", "starting_structure": "a measured one from the Crystallography Open Database"}, "notes_on_the_results": {"notes": ["Stiffness: a strain of about 2% moves atoms by up to 0.47 Å, too far for the stresses to be taken as linear in it, so there are no reliable elastic constants. The crystal is very soft along that motion, or unstable. Atoms of the site Cu2 move furthest, one of them roughly along [10−1], under the strain ε₃ = −2%, ε₆ = +3%.", "A linear fit to the stresses all the same gives, in GPa, C₁₁ = 88.5, C₁₂ = 60.8, C₄₄ = 11.3 (atoms relaxed under strains of about 2%). Hill's mean of those gives a bulk modulus of 70.0 GPa and a shear modulus of 12.3 GPa. These numbers may be far off, and don't count as results."]}, "run_times": {"this_calculation": ["Our DFT code, PBEsol relaxation in a fixed cell for the elastic constants, 2 runs (29 atoms, 8×8×8 k-mesh): 15 min (9 steps) and 30 min (10 steps) on 16 vCPUs."]}}